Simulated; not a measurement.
{"formula": "MnRhGa2", "space_group": "P4/mmm", "property": "electric field gradients and quadrupole couplings", "method": {"name": "r²SCAN", "program": "dft", "known_error": "In our tests on 74 crystals, none a known magnet or with a U, 83 quadrupole couplings lay typically 10% from the measured ones, but small ones can be far off, and in four salts with nearly degenerate d orbitals Fe's Mössbauer splittings were mostly 1.6 to 3 times too large."}, "notes": ["The gradients are for atoms at rest. Vzz is the tensor's principal value of largest size. A coupling is the size of eQVzz/h, for the isotope's tabulated quadrupole moment Q (Stone, IAEA, INDC(NDS)-0833, 2021).", "The gradients are those of the magnetic state, whose order, uneven filling of the orbitals or slight distortion can give a site a gradient or an asymmetry that the structure's symmetry forbids. Where it makes a site's atoms differ, the largest is given. An NQR line leaves out the hyperfine field of that order, which would split it.", "The remaining notes are on the crystal's structure and ground state.", "r²SCAN can give a metal moments that are too large, or that the real one lacks, and can choose the wrong order."], "caution": "Some of these results are doubtful; see the notes after them.", "values": {"sites": {"Mn": {"Vzz_1e21_V_per_m2": 3.74, "asymmetry": 0.0, "isotope": "55Mn", "quadrupole_coupling_size_MHz": 29.8, "highest_NQR_line_MHz": 8.94}, "Rh": {"Vzz_1e21_V_per_m2": 4.98, "asymmetry": 0.0}, "Ga": {"Vzz_1e21_V_per_m2": -2.36, "asymmetry": 0.0, "Vzz_axis": "along c", "isotope": "69Ga", "quadrupole_coupling_size_MHz": 9.76, "highest_NQR_line_MHz": 4.88}}}, "structure": {"cell": {"a": 2.893, "c": 6.579}, "sites": [["Mn", "1a", 0, 0, 0], ["Rh", "1b", 0, 0, 0.5], ["Ga", "2h", 0.5, 0.5, 0.2586]], "relaxed_in": "r²SCAN", "starting_structure": "a calculated one from the Alexandria database"}, "ground_state": {"method": "r²SCAN", "program": "dft", "energy_above_hull_meV_per_atom": 66, "magnetic_order": "ferromagnetic"}, "notes_on_the_results": {"notes": ["By Löwdin's projections, Ga's p orbital along the axis of Vzz holds 0.83 electrons, and the two across it 0.76 each on average. These counts move charge from anions to cations, so they compare only between sites with like neighbours, and to about 0.03 electron. In our tests an imbalance of under 0.2 electron followed the gradient poorly.", "At Mn and Rh, a coarser mesh of k-points may change the gradient by up to a quarter, or by 0.04 × 10²¹ V/m² where it is small."]}, "run_times": {"this_property": ["r²SCAN single point with electric field gradients, 2 runs (4 atoms, spin-polarised): 33 s (7,056 k-points) and 72 s (17,496 k-points) on 16 vCPUs (AMD EPYC).", "r²SCAN single point (4 atoms, 4,096 k-points, spin-polarised): 86 s on 4 vCPUs (AMD EPYC).", "Together these used 34 vCPU-minutes."]}}